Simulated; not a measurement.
{"formula": "RbTlIn2I6", "space_group": "R3", "property": "orbital make-up of the electronic states", "method": {"name": "r²SCAN+rVV10, with Löwdin's projections of the states", "program": "our DFT code", "known_error": "In our tests on 61 crystals, our DFT code and VASP agreed within 0.05 eV on a centre and 1 point on a share nine times in ten, but another choice of orbitals often changes a share by 10 to 60% of itself, and typically moves a centre by 0.1 eV, or by 0.3 for an early metal's d and 0.7 for a metal's p."}, "notes": ["Our DFT code projects the states on free atoms' orbitals, made orthogonal by Löwdin's method, and our own script averages over energy, so counts and shares are approximate.", "A shell's centre is the mean energy of the middle 80% of its filled states, over all its element's atoms, and its marks are the means around their 10% and 90% points. Its count includes its share of the bonds, so a formally empty shell has one too.", "Energies are from the valence-band top, and states are counted down to −17 eV. A shell may have gaps between its marks, so its centre is a mean and needn't be a level. Weight in a distant band can pull a mark far out, and the centre too.", "The shares of the highest filled and the lowest empty state are means over any states that are degenerate with them. Those within 0.3 eV can differ, since a flatter band nearby can outweigh that state.", "The rest of the states lies in shells that aren't named, such as most elements' outer s, or in no orbital, as between the atoms. Most metals' empty p shells aren't projected on, so their neighbours' counts and shares take in part of that weight.", "These states are calculated without spin–orbit coupling, which would split I 5p, In 5p, Rb 4p and Tl 6p.", "The remaining notes are on the crystal's structure and ground state.", "Without spin–orbit coupling, the gap in r²SCAN+rVV10 of a halide of Tl or Pb is typically about 10% too narrow."], "caution": "The crystal's structure or ground state is in some doubt; see the notes after the results.", "values": {"filled_shells": {"Rb 4p": {"electrons_per_atom": 6.0, "centre_eV": -11.01, "lower_mark_eV": -11.1, "upper_mark_eV": -11.0}, "Tl 6s": {"electrons_per_atom": 2.0, "centre_eV": -4.82, "lower_mark_eV": -5.4, "upper_mark_eV": -1.6}, "Tl 6p": {"electrons_per_atom": 0.8, "centre_eV": null, "lower_mark_eV": null, "upper_mark_eV": -1.6}, "In 5s": {"electrons_per_atom": 1.5, "centre_eV": -4.11, "lower_mark_eV": -8.3, "upper_mark_eV": -0.2}, "In 5p": {"electrons_per_atom": 1.4, "centre_eV": null, "lower_mark_eV": null, "upper_mark_eV": -2.0}, "I 5p": {"electrons_per_atom": 5.3, "centre_eV": -2.17, "lower_mark_eV": -4.1, "upper_mark_eV": -1.2}}, "shares_within_0.3_eV_of_the_valence_band_top_percent": {"I 5p": 54, "In 5s": 38, "In 5p": 3, "Tl 6p": 1, "the rest": 4}, "shares_within_0.3_eV_of_the_conduction_band_bottom_percent": {"In 5s": 38, "I 5p": 38, "In 5p": 14, "Tl 6p": 1, "the rest": 8}, "shares_of_the_highest_filled_state_percent": {"I 5p": 58, "In 5s": 39, "the rest": 3}, "shares_of_the_lowest_empty_state_percent": {"In 5s": 38, "I 5p": 36, "In 5p": 17, "Tl 6p": 1, "the rest": 9}}, "structure": {"cell": {"a": 8.697, "c": 19.746}, "sites": [["Rb", "3a", 0, 0, 0], ["Tl", "3a", 0, 0, 0.5355], ["In", "3a", 0, 0, 0.2545], ["In", "3a", 0, 0, 0.7564], ["I", "9b", -0.0315, 0.4004, 0.0022], ["I", "9b", 0.0575, 0.7543, 0.839]], "relaxed_in": "r²SCAN+rVV10", "starting_structure": "a calculated one from the Alexandria database"}, "ground_state": {"method": "r²SCAN+rVV10", "program": "our DFT code", "energy_above_hull_meV_per_atom": 54, "magnetic_order": "none"}, "notes_on_the_results": {"notes": ["Part of Tl 6p lies far down, among the s bands, which pull its lower mark down to −12.6 eV, and can pull its centre too, which comes out at −3.64 eV, so neither is given as a value.", "Part of In 5p lies far down, among the s bands, which pull its lower mark down to −12.6 eV, and can pull its centre too, which comes out at −5.43 eV, so neither is given as a value.", "The highest energy at which Rb 4p holds most of the states is −10.97 eV, and the next band begins 4.50 eV above that.", "The remaining notes are on the crystal's structure and ground state.", "The crystal's relaxation moved far from the starting structure."]}, "run_times": {"this_property": ["Our DFT code, r²SCAN+rVV10 single point with density of states (10 atoms, 4×4×4 k-mesh, 8×8×8 k-mesh for the density of states): 78 s on 16 vCPUs (Intel Xeon)."]}}